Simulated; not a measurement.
{"step": "CH2CHCH* → CHCHCH* + H*", "face": "IrAl(110)", "about": "Part of a network of reactions for the thermal atomic layer deposition of IrAl on itself. The slab was cut from the crystal at rev-vdW-DF2's lattice (a = 3.006 Å), and is 6.5 Å thick, with its lowest 50% of atoms held and Al and Ir outermost. In rev-vdW-DF2 it had the lowest surface energy, by only 1 to 3%, of 8 endings of 5 low-index faces that aren't polar, each in its smallest cell, at chemical potentials midway between those of the film's equilibria with its two neighbouring solids. In rev-vdW-DF2's tests of this slab with Cl, CO and an adatom, a finer k-mesh than the energies' moved an energy of adsorption by up to 0.04 eV (2.2%), a wider cell (where the site was the same) by 0.02 eV (1.0%), and more held layers by 0.08 eV (4.1%), where the percentages are of those energies' mean size.", "method": "Plane-wave PAW DFT in our DFT code. rev-vdW-DF2 made the structures and vibrations, from starts that learned potentials proposed, and r²SCAN+rVV10, optB88-vdW and RPBE are single points on those structures. optB88-vdW is close kin to rev-vdW-DF2, so their agreement shows little, and RPBE has no dispersion, so it binds large fragments too weakly. A star marks what is adsorbed. Each fragment is alone in its cell on a clean face, where a film that grows is crowded and rough. Energies are electronic, with no zero-point energy unless they say so. The slab is Al32Ir32, with its lowest 32 atoms held, in a cell of 1.02 nm² by 22.5 Å, with a dipole correction. Its k-mesh is 2×2 shifted for structures and 3×3 for energies, which are extrapolated from a Gaussian smearing of 0.2 eV. Each energy had a search for lower electronic states. rev-vdW-DF2's also tested for a magnet, and the other methods have spin only where it found one. Wavenumbers are with the slab held still, so by the reduced mass the stretch of a bond to one of its atoms is too low, by up to about half where that atom is much the lighter. Reactants and products are each at their lowest found, and apart, from runs that aren't among those timed here. Atoms count as bonded within 1.22 times the sum of their covalent radii plus 0.1 Å, and hollows of different stacking aren't told apart.", "search": "The learned potential PET-MAD began 18 scans and 40 guesses with the bonds half made, and refined the lowest, which it also tried at 24 other places. Another learned potential climbed from 32 copies of the lowest tops. DFT tried 2 of the lowest paths, and a lower one may exist. Moves between sites and conformers are taken to be faster than the step. One calculator jumped between all these structures, which is the likely cause of any warning on its trajectory's energy.", "known_errors": ["Against 15 barriers of small molecules on Ru, Rh, Ir and NiAl, derived from measurements (three are those of functionals that match molecular beams, one of them RPBE), the mean absolute error was 0.41 eV (46% of the mean size) in rev-vdW-DF2, 0.50 (55%) in r²SCAN+rVV10, 0.35 (39%) in optB88-vdW and 0.16 (18%) in RPBE. On average rev-vdW-DF2 put the 7 from the gas 0.56 eV (77%) too low, the 5 splittings on the surface 0.29 eV (31%) too low and the 3 recombinations 0.28 eV (22%) too high. In rev-vdW-DF2, 29 differences between them of over 0.2 eV (0.87 on average) were 58% off, and 86% had the right sign. So rev-vdW-DF2 missed our pass mark (0.2 eV and 25%, with differences under 50% off and 85% right in sign). RPBE met it. Trends between faces are barely tested. No measured case had a halogen, a precursor or a large ligand, or was on Mo or a silicide.", "A random 162 steps were searched again on PET-MAD alone, about three times as hard and from another seed. In rev-vdW-DF2 its top was over 0.1 eV lower (about 14% of a typical barrier) in 24, and that much higher in 11. Only 10 of the lower ones were converged saddles that lead to the products, and those were at most 0.5 eV lower.", "As a test of the program alone, VASP made r²SCAN+rVV10 single points on the same structures for 1099 steps of smaller fragments without spin. Its barriers differed from our DFT code's by a mean 0.004 eV (0.6% of their mean size), and by at most 0.03."], "outcome": "The top is a saddle that was converged on DFT's forces, with a negative curvature along its mode. DFT relaxations from its two sides gave the structures before and after it. Those could stop at 0.05 eV/Å, so either may be a shelf and no true minimum.", "top_above_the_reactants_eV": {"rev-vdW-DF2": 0.36, "r²SCAN+rVV10": 0.29, "optB88-vdW": 0.44, "RPBE": 0.38, "range": "0.15 eV, 41% of their mean size (0.15 eV without RPBE)"}, "reaction_energy_eV": {"rev-vdW-DF2": -0.42, "r²SCAN+rVV10": -0.5, "optB88-vdW": -0.4, "RPBE": -0.44, "range": "0.10 eV, 23% of their mean size (0.10 eV without RPBE)", "signs": "agree"}, "rates": {"about": "By transition-state theory, at kT/h over the highest in free energy of the top and the two sides, with no tunnelling, diffusion or count of equivalent paths. Where two fragments meet, a constant is per site, and is to be multiplied by both coverages. The adsorbate's atoms vibrate harmonically on a rigid slab, with imaginary modes and those under 50 cm⁻¹ raised to that, which understates the entropy of what is loosely bound.", "°C": [200, 300, 400], "forward": {"rev-vdW-DF2_zero_point_change_to_the_top_eV": -0.13, "rev-vdW-DF2_prefactor_over_the_top_at_300_°C_per_s": "1.2e+13", "log10_rate_constant_per_s": {"rev-vdW-DF2": [10.5, 11.0, 11.4], "r²SCAN+rVV10": [11.3, 11.7, 11.9], "optB88-vdW": [9.7, 10.3, 10.8], "RPBE": [10.3, 10.9, 11.2], "range": [1.6, 1.4, 1.1], "range_without_RPBE": [1.6, 1.4, 1.1]}}, "backward": {"rev-vdW-DF2_zero_point_change_to_the_top_eV": -0.01, "rev-vdW-DF2_prefactor_over_the_top_at_300_°C_per_s": "3.7e+12", "log10_rate_constant_per_s": {"rev-vdW-DF2": [4.3, 5.8, 6.8], "r²SCAN+rVV10": [4.3, 5.8, 6.8], "optB88-vdW": [3.8, 5.3, 6.4], "RPBE": [3.9, 5.5, 6.5], "range": [0.5, 0.5, 0.4], "range_without_RPBE": [0.5, 0.5, 0.4]}}}, "in_rev-vdW-DF2": {"apart": {"CH2CHCH*": "C to 1 Al and 1 Ir; C to 1 Al; C to 1 Ir", "CHCHCH*": "C to 1 Ir (×2)", "H*": "H to 1 Ir"}, "along_the_path": {"before": {"eV_against_the_top_on_the_structures_mesh": -0.46, "parting_C5–H7_Å": 1.11, "bonded": "C to 1 Al and 1 Ir; C to 1 Al; C to 1 Ir"}, "top": {"eV_against_the_top_on_the_structures_mesh": 0.0, "parting_C5–H7_Å": 1.51, "bonded": "C to 1 Ir (×2); H to 1 Ir"}, "after": {"eV_against_the_top_on_the_structures_mesh": -0.31, "parting_C5–H7_Å": 2.33, "bonded": "C to 1 Ir; C to 1 Al and 1 Ir; H to 1 Ir"}}, "at_the_top": {"bonds_to_the_slab_Å": {"C1–Ir(s)": [1.99], "C5–Ir(s)": [2.09], "H7–Ir(s)": [1.68]}, "own_bonds_Å": {"C1–H2": 1.1, "C1–C3": 1.41, "C3–H4": 1.1, "C3–C5": 1.4, "C5–H6": 1.09}, "bader_charge_e": -0.49, "bader_charges_e": {"C1": -0.25, "H2": 0.03, "C3": -0.05, "H4": 0.03, "C5": -0.28, "H6": 0.04, "H7": -0.01}, "work_function_eV": {"clean": 5.22, "with_it": 4.63}, "d_band_centre_of_the_bonded_atoms_when_clean_eV": -1.69, "largest_move_of_a_slab_atom_Å": 0.15, "wavenumbers_cm-1": "792i 65 146 214 405 457 532 577 726 735 884 937 1057 1144 1223 1310 1409 1832 2994 3017 3037", "structure_Å": "C1 0.00 0.00 1.78; H2 -0.43 -0.79 2.41; C3 0.97 0.79 2.43; H4 1.24 0.55 3.47; C5 1.61 1.88 1.83; H6 2.36 2.41 2.44; H7 0.62 2.95 1.45; Ir(s) -0.55 0.17 -0.12; Ir(s) 1.18 2.58 -0.09"}}, "run_times": ["a search for a fragment's poses with the learned potential PET-MAD (71 atoms): 223 s on 16 vCPUs (Intel Xeon).", "a search for a step's saddles with the learned potential PET-MAD (71 atoms): 721 s on 16 vCPUs (Intel Xeon).", "rev-vdW-DF2 search for a saddle and its ends in our DFT code, with the learned potential PET-MAD choosing the steps, 2 runs (71 atoms): 282 to 287 s each on 16 vCPUs (AMD EPYC, Intel Xeon).", "rev-vdW-DF2 relaxation of a slab in our DFT code (64 atoms): 18 s on 16 vCPUs (AMD EPYC).", "rev-vdW-DF2 single point on a slab in our DFT code, with a search for lower electronic states, 3 runs (64 to 71 atoms): 18 to 258 s each on 16 vCPUs (AMD EPYC, Intel Xeon).", "r²SCAN+rVV10 single point on a slab in our DFT code, with a search for lower electronic states, 2 runs (64 to 71 atoms): 67 to 75 s each on 16 vCPUs (AMD EPYC).", "optB88-vdW single point on a slab in our DFT code, with a search for lower electronic states, 2 runs (64 to 71 atoms): 24 to 29 s each on 16 vCPUs (AMD EPYC).", "RPBE single point on a slab in our DFT code, with a search for lower electronic states, 2 runs (64 to 71 atoms): 18 to 20 s each on 16 vCPUs (AMD EPYC).", "searches for saddles and their ends with a learned potential, and not DFT (71 atoms): 6 s on one shared H100.", "rev-vdW-DF2 force constants of an adsorbate by finite differences in our DFT code, 2 runs (71 atoms): 330 to 700 s each on 16 vCPUs (Intel Xeon)."]}